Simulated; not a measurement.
{"formula": "C8H7CdFO6", "space_group": "P-1", "property": "Bader charges", "method": {"name": "r²SCAN+rVV10, with Bader's analysis of the density", "program": "our DFT code", "known_error": "In our tests on over 100 crystals, our DFT code's and VASP's mean charges of an element differed by 0.01 e in the median, and by about 0.3 e at most, in perchlorates, where our DFT code's match a calculation with all the electrons."}, "notes": ["Sites are numbered by element in the order of the structure's list, and are given only where an element's atoms differ by 0.05 e or more.", "A Bader charge is not an oxidation state: in a salt it's usually smaller, and in an alloy it also counts how the atoms share the space.", "Our own script averages the atoms' charges, and gives any maximum of the density on a bond between two like atoms of a non-metal or metalloid to those atoms.", "The remaining notes are on the crystal's structure and ground state.", "The gap in r²SCAN+rVV10 is typically 20 to 30% too narrow, by our tests."], "structure": {"cell": {"a": 6.788, "b": 7.224, "c": 10.756, "alpha": 103.43, "beta": 94.27, "gamma": 115.89}, "sites": [["Cd", "2i", 0.2407, 0.1957, 0.4473], ["H", "2i", 0.0242, 0.7642, 0.3223], ["H", "2i", 0.1126, 0.3477, 0.2482], ["H", "2i", 0.1713, 0.6873, 0.0691], ["H", "2i", 0.2024, 0.4858, 0.8573], ["H", "2i", 0.2188, 0.0581, 0.1008], ["H", "2i", 0.2698, 0.8425, 0.299], ["H", "2i", 0.3583, 0.5192, 0.306], ["C", "2i", 0.2004, 0.7578, 0.9895], ["C", "2i", 0.2161, 0.6442, 0.8706], ["C", "2i", 0.2272, 0.9648, 0.0086], ["C", "2i", 0.2584, 0.7362, 0.7684], ["C", "2i", 0.2702, 0.0537, 0.9065], ["C", "2i", 0.2857, 0.9453, 0.7859], ["C", "2i", 0.2908, 0.616, 0.6448], ["C", "2i", 0.3221, 0.0534, 0.6799], ["O", "2i", 0.1568, 0.9831, 0.5878], ["O", "2i", 0.1432, 0.8747, 0.2945], ["O", "2i", 0.2025, 0.4128, 0.6194], ["O", "2i", 0.2554, 0.3647, 0.2863], ["O", "2i", 0.4053, 0.721, 0.5754], ["O", "2i", 0.5077, 0.2105, 0.6902], ["F", "2i", 0.2974, 0.2546, 0.9249]], "relaxed_in": "r²SCAN+rVV10", "starting_structure": "a measured one from the Crystallography Open Database"}, "values": {"mean_charges_e": {"Cd": 1.43, "H": 0.4, "C": 0.49, "O": -1.25, "F": -0.69}, "charges_of_unlike_sites_e": {"H1": 0.63, "H2": 0.59, "H3": 0.09, "H4": 0.11, "H5": 0.12, "H6": 0.64, "H7": 0.65, "C1": -0.01, "C2": -0.04, "C3": 0.01, "C4": -0.04, "C5": 0.5, "C6": -0.01, "C7": 1.73, "C8": 1.78, "O1": -1.25, "O2": -1.24, "O3": -1.25, "O4": -1.22, "O5": -1.26, "O6": -1.27}, "mean_basin_volumes_Å3": {"Cd": 14.8, "H": 3.5, "C": 8.6, "O": 16.3, "F": 16.2}}, "ground_state": {"method": "r²SCAN+rVV10", "program": "our DFT code", "energy_above_hull_meV_per_atom": 173, "magnetic_order": "none"}, "run_times": {"this_property": ["Our DFT code, r²SCAN+rVV10 single point with Bader charges (46 atoms, 90 k-points): 34 s on 16 vCPUs (AMD EPYC)."]}}